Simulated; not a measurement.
{"formula": "Mn3CrO6", "space_group": "R-3", "property": "magnetic ordering temperature, exchange couplings and magnons", "method": {"name": "r²SCAN+U (U = 1.7 eV on Mn and 1 eV on Cr) fit to collinear orders' energies, with a classical Monte Carlo", "program": "The DFT code and UppASD 6.0.2", "known_error": "On oxides and fluorides with a U it was mostly too low, and came within a quarter of the measured ordering temperature for 7 of 9 in our first test but only 1 of 11 in a second, where it gave 0.1 to 2 times the measured one, and it was far too high for a ferromagnetic iodide."}, "notes": ["The couplings are from the energies of collinear orders, with the relaxed crystal held. 22 runs were made, in cells of up to 40 atoms. The k-meshes have 48 to 108 points.", "The Curie–Weiss temperature is much rougher than an ordering temperature, and can have the wrong sign where couplings compete.", "A coupling's neighbours are the number of such pairs that an atom of its first site has, on average.", "With a U the couplings and magnons may still be too strong. Classical spins order too low, which can hide that in the temperature.", "An element's sites are numbered as they come in the structure.", "The remaining notes are on the crystal's structure and ground state.", "In our tests on oxides, the gap in r²SCAN with a U missed measured ones by 0.5 eV on average, and was about as often too wide as too narrow.", "r²SCAN+U can choose the wrong magnetic order, or give one to a crystal that really has none."], "caution": "The crystal's structure or ground state is in some doubt; see the notes after the results.", "structure": {"cell": {"a": 8.611, "c": 9.589}, "sites": [["Mn", "18f", 0.0376, 0.2796, 0.2011], ["Cr", "3a", 0, 0, 0], ["Cr", "3b", 0, 0, 0.5], ["O", "18f", 0.0028, 0.1983, 0.3929], ["O", "18f", 0.0035, 0.1804, 0.873]], "relaxed_in": "r²SCAN+U (U = 1.7 eV on Mn and 1 eV on Cr)", "starting_structure": "a calculated one from the Open Quantum Materials Database"}, "values": {"curie_temperature_K": 159, "mean_field_temperature_K": 219, "curie_weiss_temperature_K": 199, "model_keeps_the_order": true, "magnon_bandwidth_meV": 65, "spin_wave_stiffness_meV_Å2": 42, "exchange_stiffness_pJ_per_m": 2.5, "mean_spins_with_what_they_induce_μB": {"Mn": 4.0, "Cr1": 3.0, "Cr2": 3.0}, "chief_couplings": [{"pair": "Mn–Cr1", "distance_Å": 2.97, "neighbours": 1, "J_meV": 4.9}, {"pair": "Mn–Cr1", "distance_Å": 3.67, "neighbours": 1, "J_meV": 8.9}, {"pair": "Mn–Cr2", "distance_Å": 3.04, "neighbours": 1, "J_meV": 6.3}, {"pair": "Mn–Cr2", "distance_Å": 3.65, "neighbours": 1, "J_meV": 2.7}, {"pair": "Mn–Mn", "distance_Å": 3.09, "neighbours": 2, "J_meV": 7.2}, {"pair": "Mn–Mn", "distance_Å": 3.12, "neighbours": 1, "J_meV": 3.0}, {"pair": "Mn–Mn", "distance_Å": 3.19, "neighbours": 1, "J_meV": 1.5}, {"pair": "Mn–Mn", "distance_Å": 3.41, "neighbours": 2, "J_meV": 7.0}, {"pair": "Mn–Mn", "distance_Å": 3.92, "neighbours": 2, "J_meV": -2.2}, {"pair": "Mn–Mn", "distance_Å": 5.23, "neighbours": 2, "J_meV": -0.9}, {"pair": "Cr1–Cr2", "distance_Å": 4.79, "neighbours": 2, "J_meV": 1.2}]}, "ground_state": {"method": "r²SCAN+U", "program": "dft", "energy_above_hull_meV_per_atom": 67, "magnetic_order": "ferromagnetic"}, "notes_on_the_results": {"notes": ["They are fitted to E = −Σ J e·e over pairs of unit vectors, so a positive J favours parallel spins. There are 16 couplings, out to 5.2 Å, which take in those of longer bonds. Of the couplings, 5 are too small to tell from none, and taken as none. The fit misses the energies by 0.39 meV per spin, where those energies span 44 meV per spin.", "All of one atom's couplings add up to: Mn +49.4, Cr1 +85.5, Cr2 +56.1 meV.", "In the model this order is stable against every small turn, so no spiral, canting or other order lies lower.", "The magnons are from linear spin-wave theory without anisotropy. Their stiffness is the geometric mean of three principal values that run from 36 to 58 meV Å².", "With the same couplings, quantum spins that all had one S would have mean-field and Curie–Weiss temperatures (S + 1)/S times as large as these classical ones. But the model's moments differ in size, and if the real spins do too, no such factor holds.", "The remaining notes are on the crystal's structure and ground state.", "The crystal lies 67 meV per atom above another structure of this formula, one from our own calculations in space group Ia-3."]}, "run_times": {"this_property": ["r²SCAN+U single point, 22 runs (spin-polarised): from 8 s (20 atoms, 108 k-points) to 52 s (40 atoms, 48 k-points) on 16 vCPUs (AMD EPYC), summing to 8.8 min.", "UppASD, classical Heisenberg Monte Carlo temperature scan with the model's ground state and spin waves (8 spins and 56 couplings per cell, supercells of some thousands of spins): 31 s on 16 vCPUs (AMD EPYC).", "Together these used 2.5 vCPU-hours."]}}